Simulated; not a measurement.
{"formula": "BaSO4", "space_group": "Pnma", "property": "relaxed structure and ground state", "method": {"name": "r²SCAN+rVV10", "program": "dft", "in_general": "The crystal is relaxed with density functional theory in a plane-wave PAW code, using r²SCAN+rVV10, with spin. That is r²SCAN, a meta-GGA functional, with the nonlocal rVV10 term for dispersion forces. DFT starts from a learned potential's guess (PET-MAD or PET-OMat) where that lies near the starting structure, and from the starting structure too where the guess goes far. A few collinear magnetic orders are tried wherever a moment survives, and the relaxation keeps the starting symmetry unless such an order lowers it. All this is at 0 K, for perfectly ordered crystals, without zero-point energy, spin–orbit coupling or a Hubbard U."}, "structure": {"cell": {"a": 8.855, "b": 5.405, "c": 7.125}, "sites": [["Ba", "4c", 0.1837, 0.25, 0.1587], ["S", "4c", 0.0647, 0.25, 0.6909], ["O", "4c", 0.1884, 0.25, 0.5512], ["O", "4c", 0.4146, 0.25, 0.8967], ["O", "8d", 0.0811, 0.0273, 0.8128]], "relaxed_in": "r²SCAN+rVV10", "starting_structure": "a measured one from the Crystallography Open Database", "before_relaxation": {"space_group": "Pnma", "cell": {"a": 8.881, "b": 5.454, "c": 7.157}, "sites": [["Ba", "4c", 0.1845, 0.25, 0.1584], ["S", "4c", 0.0625, 0.25, 0.691], ["O", "4c", 0.1824, 0.25, 0.5501], ["O", "4c", 0.412, 0.25, 0.8927], ["O", "8d", 0.0806, 0.0301, 0.8111]]}}, "values": {"volume_Å3_per_atom": 14.21, "density_g_per_cm3": 4.55, "formation_energy_eV_per_atom": -2.515, "cohesive_energy_eV_per_atom": 5.3, "band_gap_eV": 7.05, "least_direct_gap_eV": 7.1, "magnetic_order": "none"}, "measured": ["Measured at 293 K: a = 8.881 Å, b = 5.454 Å and c = 7.157 Å (Paulsen et al., Zeitschrift für Kristallographie - New Crystal Structures, 2023; COD 8107510). The relaxed volume is 1.6% smaller. In the measured cell, the relaxed fractional coordinates put every atom within 0.06 Å of its measured place."], "notes_on_the_results": {"notes": ["Relaxed BaSO₄: space group Pnma, 24 atoms in the primitive cell, 14.21 Å³ per atom, 4.55 g/cm³", "Neighbours: Ba has 12 O at 2.77 to 3.31 Å [1 more O at 3.96 Å]. S has 4 O (1 at 1.47, 1 at 1.48 and 2 at 1.49 Å). O1 has 1 S at 1.48 Å and 3 Ba (1 at 2.80 and 2 at 3.03 Å). O2 has 1 S at 1.47 Å and 3 Ba (1 at 2.77 and 2 at 3.31 Å). O3 has 1 S at 1.49 Å and 3 Ba (2 at 2.79 and 1 at 2.89 Å). The shortest Ba–S distance is 3.50 Å.", "Formation energy: −2.515 eV per atom, from bcc Ba (space group Im-3m), orthorhombic S₈ (space group Fddd) and O₂ molecules.", "Magnetism: no moments survive from a start with parallel spins.", "Band gap (r²SCAN+rVV10): 7.05 eV, indirect, from a point near k = (0, 0, 0.33) to Γ. At their nearest, the two edges' k-points lie 0.29 Å⁻¹ apart. The least direct gap is 7.10 eV, at Γ. Here k is in the reciprocal axes of the conventional cell."]}, "run_times": {"this_calculation": ["The learned potential PET-MAD, first guess at the structure, which DFT may not use (24 atoms): 11 s on 4 vCPUs (Intel Xeon).", "r²SCAN+rVV10 single point, 2 runs (24 atoms): 10 s (120 k-points) and 17 s (36 k-points, spin-polarised) on 16 vCPUs (AMD EPYC).", "r²SCAN+rVV10 relaxation (24 atoms, 36 k-points, 9 steps): 65 s on 16 vCPUs (AMD EPYC).", "r²SCAN+rVV10 single point with band energies, 3 runs (24 atoms, 36 k-points): from 8 s (bands at 12 k-points) to 9 s (bands at 13 k-points) on 16 vCPUs, summing to 26 s.", "Together these used 32 vCPU-minutes."]}}